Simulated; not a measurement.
{"formula": "Ba2Si3O8", "space_group": "P2_1", "property": "surface energy and band edges", "of": {"face": "(0 0 1)", "termination": "O, with Ba at 0.12 Å beneath it as cut"}, "method": {"name": "r²SCAN on a slab, with HSE06 for the band edges that are marked so", "program": "dft", "known_error": "In our tests on ten faces, ionisation energies were on average 0.4 eV off in HSE06 and 0.8 in r²SCAN, and up to 1.1 and 1.7 too low (MgO), and seven faces' affinities 0.3 and 0.4 eV off on average, and up to 0.9 and 1.2; the surface energy is untested."}, "notes": ["Those differ slightly, which adds to the error of any difference between the runs, and can by itself fail a check.", "The band edges are the crystal's own, and leave out the face's states in the gap.", "The cut breaks 20.5 Ba–O (2.74 to 2.92 Å) bonds per nm², for the two new faces together.", "The slab is bare and stoichiometric. A learned potential (PET-OMat) chose its cut and starting positions, from which r²SCAN relaxed it, with its middle held. A reconstruction may have been missed.", "The remaining notes are on the crystal's structure and ground state.", "The gap in r²SCAN is typically 20 to 30% too narrow, by our tests."], "caution": "Some of these results are doubtful; see the notes after them.", "values": {"surface_energy_J_per_m2": 1.17, "ionisation_energy_eV": 5.57, "electron_affinity_eV": 0.37, "ionisation_energy_hse06_eV": 6.35, "electron_affinity_hse06_eV": 0.06, "gap_at_face_eV": 1.82, "filled_surface_states_above_valence_top_eV": 1.92, "empty_surface_states_below_conduction_bottom_eV": 1.46, "tensile_surface_stress_averaged_over_directions_N_per_m": -0.6, "outer_atoms_move_out_from_slab_middle_A": {"O": -0.11}}, "structure": {"cell": {"a": 12.47, "b": 4.693, "c": 13.992, "beta": 93.49}, "sites": [["Ba", "2a", 0.0819, 0, 0.1107], ["Ba", "2a", 0.083, 0.9547, 0.6112], ["Ba", "2a", 0.356, 0.4678, 0.5308], ["Ba", "2a", 0.3568, 0.4554, 0.0329], ["Si", "2a", 0.1498, 0.0221, 0.3886], ["Si", "2a", 0.1506, 0.9311, 0.8884], ["Si", "2a", 0.2236, 0.4323, 0.7752], ["Si", "2a", 0.224, 0.5289, 0.2758], ["Si", "2a", 0.4715, 0.5256, 0.812], ["Si", "2a", 0.475, 0.5268, 0.3123], ["O", "2a", 0.0293, 0.9531, 0.4153], ["O", "2a", 0.0309, 0.0097, 0.9152], ["O", "2a", 0.1409, 0.6031, 0.8424], ["O", "2a", 0.1469, 0.356, 0.3475], ["O", "2a", 0.184, 0.8576, 0.2898], ["O", "2a", 0.1898, 0.1003, 0.7923], ["O", "2a", 0.213, 0.4494, 0.1659], ["O", "2a", 0.2135, 0.499, 0.6644], ["O", "2a", 0.2352, 0.9539, 0.9787], ["O", "2a", 0.2347, 0.9815, 0.4778], ["O", "2a", 0.3428, 0.49, 0.8272], ["O", "2a", 0.3457, 0.4971, 0.3253], ["O", "2a", 0.4649, 0.9468, 0.5886], ["O", "2a", 0.4657, 0.9443, 0.0901], ["O", "2a", 0.4962, 0.8587, 0.7855], ["O", "2a", 0.4986, 0.3592, 0.7136]], "relaxed_in": "r²SCAN", "starting_structure": "a calculated one from the Materials Project", "slab": {"atoms": 104, "thickness_A": 27.9, "surface_cell": {"a": 4.69, "b": 12.47, "gamma": 90.0}}}, "ground_state": {"method": "r²SCAN", "program": "dft", "energy_above_hull_meV_per_atom": 0, "magnetic_order": "none"}, "notes_on_the_results": {"notes": ["The surface stress isn't converged with thickness: a thinner slab gives -0.3 N/m.", "Another cut of this face gives 1.17 J/m²."]}, "run_times": {"this_property": ["The learned potential PET-OMat, first guess at the structure, which DFT may not use (52 atoms): 18 s on 4 vCPUs (AMD EPYC).", "The learned potential PET-OMat, screening and relaxations of candidate slabs, 4 runs: from 3.7 min (at most 128 atoms, 1 face) to 14 min (at most 200 atoms, 5 faces) on 16 vCPUs (AMD EPYC), summing to 35 min.", "r²SCAN relaxation in a fixed cell, 8 runs (cell with vacuum): from 27 s (52 atoms, 8 k-points, 6 steps) to 2.7 min (156 atoms, 4 k-points, 7 steps) on 16 vCPUs (AMD EPYC), summing to 10 min.", "r²SCAN single point, 12 runs: from 17 s (52 atoms, 25 k-points) to 95 s (156 atoms, 5 k-points, cell with vacuum) on 16 vCPUs (AMD EPYC), summing to 8.9 min.", "r²SCAN single point, 3 runs (52 atoms, 3 k-points, cell with vacuum): 31 to 37 s each on 4 vCPUs (AMD EPYC), summing to 1.7 min.", "r²SCAN single point with band energies, 5 runs: from 15 s (52 atoms, 12 k-points, bands at 1 k-point) to 3.7 min (156 atoms, 5 k-points, bands at 13 k-points, cell with vacuum) on 16 vCPUs (AMD EPYC), summing to 11 min.", "r²SCAN single point with band energies (52 atoms, 6 k-points, bands at 1 k-point): 21 s on 4 vCPUs (AMD EPYC).", "HSE06 single point (52 atoms, 6 k-points): 24 s on 32 vCPUs (AMD EPYC).", "HSE06 single point, 3 runs (52 atoms, 3 k-points, cell with vacuum): 4.7 to 7.2 min each on 16 vCPUs (AMD EPYC), summing to 18 min.", "HSE06 single point (104 atoms, 3 k-points, cell with vacuum): 74 min on 32 vCPUs (AMD EPYC).", "Together these used 62 vCPU-hours.", "These runs were for 4 cuts of its faces together."]}}